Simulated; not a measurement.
{"formula": "Sm5Ir3", "space_group": "P4/ncc", "property": "orbital make-up of the electronic states", "method": {"name": "r²SCAN, with Löwdin's projections of the states", "program": "our DFT code", "known_error": "In our tests on 61 crystals, our DFT code and VASP agreed within 0.05 eV on a centre and 1 point on a share nine times in ten, but another choice of orbitals often changes a share by 10 to 60% of itself, and typically moves a centre by 0.1 eV, or by 0.3 for an early metal's d and 0.7 for a metal's p."}, "notes": ["Our DFT code projects the states on free atoms' orbitals, made orthogonal by Löwdin's method, and our own script averages over energy, so counts and shares are approximate.", "A shell's centre is the mean energy of the middle 80% of its filled states, over all its element's atoms, and its marks are the means around their 10% and 90% points. Its count includes its share of the bonds, so a formally empty shell has one too.", "Energies are from the Fermi level, and states are counted down to −12 eV, or −17 for Sm 5d. A shell may have gaps between its marks, so its centre is a mean and needn't be a level. Weight in a distant band can pull a mark far out, and the centre too.", "Densities of states are of both spins, and are converged to about 5%, except beside narrow peaks and in dips. Those at the Fermi level are averaged over about 0.1 eV, so beside a steep edge they take in its tail.", "The rest of the states lies in shells that aren't named, such as most elements' outer s, or in no orbital, as between the atoms. Most metals' empty p shells aren't projected on, so their neighbours' counts and shares take in part of that weight.", "The d shell of Sm is wide enough to take in part of the neighbours' states, so its weight in the filled states and at the Fermi level can be too high.", "These states are calculated without spin–orbit coupling, which would split Ir 5d.", "The remaining notes are on the crystal's structure and ground state.", "Sm is calculated as trivalent, with its 4f electrons held in the core, so their moment and levels are left out. Its PAW file is pslibrary's, regenerated with an added f projector that was set by agreement with VASP.", "The ground state's values with spin–orbit coupling are our DFT code's without it, plus the changes that VASP finds in r²SCAN, since our DFT code can't add it with our PAW files that hold 4f electrons in the core."], "caution": "The crystal's structure or ground state is in some doubt; see the notes after the results.", "structure": {"origin_choice": 2, "cell": {"a": 11.065, "c": 6.479}, "sites": [["Sm", "4b", 0.75, 0.25, 0], ["Sm", "16g", 0.0424, 0.16, 0.1132], ["Ir", "4c", 0.25, 0.25, 0.371], ["Ir", "8f", 0.0966, 0.9034, 0.25]], "relaxed_in": "r²SCAN", "starting_structure": "a calculated one from the Materials Project"}, "values": {"filled_shells": {"Sm 5d": {"electrons_per_atom": 2.1, "centre_eV": -2.41, "lower_mark_eV": -3.9, "upper_mark_eV": -0.4}, "Ir 5d": {"electrons_per_atom": 8.1, "centre_eV": -2.61, "lower_mark_eV": -3.4, "upper_mark_eV": -1.8}}, "states_at_the_fermi_level_per_eV_per_atom": 0.66, "mean_states_per_eV_per_atom_in_ranges_from_the_fermi_level": {"−1.5 to 0 eV": 0.52, "−0.3 to 0 eV": 0.51, "0 to 0.3 eV": 0.87, "0 to 1.5 eV": 0.87}, "shares_at_the_fermi_level_percent": {"Sm 5d": 72, "Ir 5d": 12, "the rest": 16}, "states_at_the_fermi_level_per_eV_per_atom_of_its_element": {"Sm 5d": 0.75, "Ir 5d": 0.22}}, "ground_state": {"method": "r²SCAN", "program": "our DFT code", "energy_above_hull_meV_per_atom": 0, "magnetic_order_without_4f_moments": "none"}, "notes_on_the_results": {"notes": ["Within 1.5 eV of the Fermi level the density of states, per eV and atom and averaged over about 0.1 eV, is highest (0.96) at +1.05 eV. Within 1.5 eV of the Fermi level it is lowest (0.15) at the lower end of that range.", "The remaining notes are on the crystal's structure and ground state.", "Learned potentials relaxed some other structures of this formula and put them higher, and DFT didn't calculate them, so one may still be lower."]}, "run_times": {"this_property": ["Our DFT code, r²SCAN single point with density of states (32 atoms, 96 k-points, 360-point k-mesh for the density of states): 2.6 min on 16 vCPUs (AMD EPYC)."]}}